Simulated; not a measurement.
{"formula": "BiO(IO3)", "space_group": "Pca2_1", "property": "the gap in a hybrid made for molecules, with unscreened exchange at long range", "method": {"name": "a long-range corrected hybrid, starting from the crystal as relaxed in r²SCAN+rVV10", "program": "dft", "settings": {"hybrid": "CAM-B3LYP"}, "run_in": "CAM-B3LYP", "as_run": ["The DFT code calculated the crystal as relaxed in r²SCAN+rVV10, with no atom moved, in CAM-B3LYP, which has 19% exact exchange at short range and 65% at long range, with parameters fitted to molecules."], "in_general": "CAM-B3LYP (Yanai et al., 2004) and LC-ωPBE (Vydrov and Scuseria, 2006) lack a crystal's screening. Spin–orbit coupling and zero-point motion are left out. Allowing for those, in our tests CAM-B3LYP's gaps were 1 to 3 eV too wide in semiconductors and main-group oxides, and LC-ωPBE's 4 to 5, reaching 5 and 7 with partly filled d shells. CAM-B3LYP was within about 1 eV in alkali halides and alkaline-earth fluorides. The DFT code gives the levels and the moments. Our own scripts find the band edges, taking levels between the k-mesh's points from a like hybrid of shorter range.", "caveats": ["Spin–orbit coupling, which is left out, may narrow this gap. In our tests on 266 insulators with bismuth, pooled over methods from PBE and r²SCAN to hybrids and G₀W₀, it took 0.45 eV off the gap in the median, and up to 1.7."]}, "notes": ["The DFT code calculated the crystal as relaxed in r²SCAN+rVV10, with no atom moved, in CAM-B3LYP, which has 19% exact exchange at short range and 65% at long range, with parameters fitted to molecules."], "structure": {"cell": {"a": 5.621, "b": 11.016, "c": 5.702}, "sites": [["Bi", "4a", 0.016, 0.1102, 0], ["I", "4a", 0.0021, 0.368, 0.4776], ["O", "4a", 0.1177, 0.2189, 0.3859], ["O", "4a", 0.1531, 0.7017, 0.227], ["O", "4a", 0.2398, 0.001, 0.7359], ["O", "4a", 0.2418, 0.4315, 0.1342]], "relaxed_in": "r²SCAN+rVV10", "starting_structure": "a measured one from the Crystallography Open Database"}, "values": {"band_gap_by_CAM-B3LYP_in_eV": 6.45}, "notes_on_the_results": {"notes": ["Band gap (CAM-B3LYP): 6.45 eV, indirect, from a point near k = (0.41, 0.49, 0) to the zone-boundary point k = (0, 0.5, 0). The least direct gap is 6.71 eV, at the zone-boundary point k = (0, 0.5, 0). Spin–orbit coupling, which is left out, may narrow this gap. In our tests on 266 insulators with bismuth, pooled over methods from PBE and r²SCAN to hybrids and G₀W₀, it took 0.45 eV off the gap in the median, and up to 1.7. r²SCAN+rVV10's own gap is 2.77 eV, and its least direct gap is 3.02 eV. Here k is in the reciprocal axes of the conventional cell."]}, "run_times": {"this_calculation": ["CAM-B3LYP single point (24 atoms, 24 k-points): 2.0 min on 16 vCPUs (AMD EPYC).", "The DFT code, double-range-separated hybrid single point with band energies (24 atoms, 24 k-points, bands at 7 k-points): 2.3 min on 16 vCPUs (AMD EPYC).", "Together these used 69 vCPU-minutes."]}}